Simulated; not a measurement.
{"formula": "Ga2O3", "space_group": "C2/m", "property": "the elastic constants, and the bulk, shear and Young's moduli, in HSE06", "method": {"name": "small strains in HSE06, starting from the crystal as relaxed in HSE06", "program": "dft", "run_in": "HSE06", "as_run": ["The DFT code strained the relaxed crystal in HSE06. Its stresses are corrected for a coarse k-mesh by runs of r²SCAN."], "in_general": "The crystal is relaxed in HSE06, with D3 dispersion if its ground state is in HSE06+D3 or has layers, chains or molecules, and strained slightly along each independent direction, in its magnetic order. Each cell's atoms are relaxed on a coarse k-mesh, and r²SCAN's change of stress on a fine one corrects for that, except in magnetic, correlated or nearly gapless insulators. The moduli are Hill's means at 0 K. The DFT code relaxes the crystal and each strained cell's atoms, and gives the stresses. Our own scripts combine them and fit the constants."}, "notes": ["The DFT code strained the relaxed crystal in HSE06. Its stresses are corrected for a coarse k-mesh by runs of r²SCAN."], "values": {"bulk_modulus_in_HSE06_in_GPa": 181, "shear_modulus_in_HSE06_in_GPa": 80, "Young's_modulus_in_HSE06_in_GPa": 209}, "structure": {"cell": {"a": 12.278, "b": 3.042, "c": 5.809, "beta": 103.83}, "sites": [["Ga", "4i", 0.0902, 0, 0.2945], ["Ga", "4i", 0.3415, 0, 0.1852], ["O", "4i", 0.1628, 0, 0.6094], ["O", "4i", 0.1737, 0, 0.0645], ["O", "4i", 0.4961, 0, 0.757]], "relaxed_in": "HSE06", "starting_structure": "a measured one from the Crystallography Open Database"}, "notes_on_the_results": {"notes": ["Elastic constants in GPa (atoms relaxed under strains of about 1%, x along a and y in the plane of a and b): C₁₁ = 245, C₁₂ = 126, C₁₃ = 134, C₂₂ = 356, C₂₃ = 80.6, C₃₃ = 358, C₄₄ = 51.5, C₅₅ = 75.5, C₆₆ = 99.5, C₁₅ = −18.5, C₂₅ = 13.9, C₃₅ = 8.3, C₄₆ = 18.1.", "A polycrystal, by Hill's mean: bulk modulus 181 GPa, shear modulus 79.7 GPa, Young's modulus 209 GPa, Poisson's ratio 0.31.", "Held at the hybrid's lattice and not its own, and with its atoms relaxed, r²SCAN gives a bulk modulus of 180 GPa and a shear modulus of 79.3 GPa."]}, "run_times": {"this_calculation": ["r²SCAN relaxation in a fixed cell for the elastic constants, 9 runs (10 atoms, 200 k-points): from 8 s (5 steps) to 58 s (6 steps) on 16 vCPUs, summing to 3.5 min.", "HSE06 relaxation in a fixed cell for the elastic constants, 8 runs (10 atoms, 36 k-points): from 40 s (3 steps) to 1.7 min (4 steps) on 16 vCPUs, summing to 9.6 min.", "r²SCAN single point for the elastic constants, 16 runs (10 atoms): from 5 s (36 k-points) to 19 s (200 k-points) on 4 vCPUs (Intel Xeon), summing to 2.6 min.", "Together these used 3.7 vCPU-hours."]}}